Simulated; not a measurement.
{"formula": "Na3Li3Mn2(CO3)2(PO4)2", "space_group": "P1", "property": "electric field gradients and quadrupole couplings", "method": {"name": "r²SCAN+U (U = 1.7 eV on Mn)", "program": "dft", "known_error": "In our tests on 74 crystals, none a known magnet or with a U, 83 quadrupole couplings lay typically 10% from the measured ones, but small ones can be far off, and in four salts with nearly degenerate d orbitals Fe's Mössbauer splittings were mostly 1.6 to 3 times too large."}, "notes": ["The gradients are for atoms at rest. Vzz is the tensor's principal value of largest size. A coupling is the size of eQVzz/h, for the isotope's tabulated quadrupole moment Q (Stone, IAEA, INDC(NDS)-0833, 2021). A site's number counts its element's sites in the structure's order.", "The gradients are those of the magnetic state, whose order, uneven filling of the orbitals or slight distortion can give a site a gradient or an asymmetry that the structure's symmetry forbids. Where it makes a site's atoms differ, the largest is given. An NQR line leaves out the hyperfine field of that order, which would split it.", "The remaining notes are on the crystal's structure and ground state.", "In our tests on oxides of divalent Mn or Ni, the gap in r²SCAN with a U was mostly too narrow, by up to 1.8 eV.", "r²SCAN+U can choose the wrong magnetic order, or give one to a crystal that really has none."], "caution": "Some of these results are doubtful; see the notes after them.", "values": {"sites": {"Na1": {"Vzz_1e21_V_per_m2": 1.19, "asymmetry": 0.15, "Vzz_axis": "at 87° to its shortest bond (to O)", "isotope": "23Na", "quadrupole_coupling_size_MHz": 3.0, "highest_NQR_line_MHz": 1.51}, "Na2": {"Vzz_1e21_V_per_m2": 1.15, "asymmetry": 0.38, "Vzz_axis": "at 86° to its shortest bond (to O)", "isotope": "23Na", "quadrupole_coupling_size_MHz": 2.89, "highest_NQR_line_MHz": 1.48}, "Na3": {"Vzz_1e21_V_per_m2": -1.15, "asymmetry": 0.95, "Vzz_axis": "at 19° to its shortest bond (to O)", "isotope": "23Na", "quadrupole_coupling_size_MHz": 2.9, "highest_NQR_line_MHz": 1.66}, "Li1": {"Vzz_1e21_V_per_m2": 0.23, "asymmetry": 0.89, "isotope": "7Li", "quadrupole_coupling_size_MHz": 0.221, "highest_NQR_line_MHz": 0.124}, "Li2": {"Vzz_1e21_V_per_m2": -0.21, "asymmetry": 0.98, "isotope": "7Li", "quadrupole_coupling_size_MHz": 0.199, "highest_NQR_line_MHz": 0.115}, "Li3": {"Vzz_1e21_V_per_m2": 0.081, "asymmetry": 0.31, "isotope": "7Li", "quadrupole_coupling_size_MHz": 0.079, "highest_NQR_line_MHz": 0.04}, "Mn1": {"Vzz_1e21_V_per_m2": 3.37, "asymmetry": 0.93, "isotope": "55Mn", "quadrupole_coupling_size_MHz": 26.9, "highest_NQR_line_MHz": 7.2}, "Mn2": {"Vzz_1e21_V_per_m2": 4.01, "asymmetry": 0.42, "isotope": "55Mn", "quadrupole_coupling_size_MHz": 32.0, "highest_NQR_line_MHz": 9.31}, "C1": {"Vzz_1e21_V_per_m2": 3.07, "asymmetry": 0.09}, "C2": {"Vzz_1e21_V_per_m2": 3.05, "asymmetry": 0.09}, "P1": {"Vzz_1e21_V_per_m2": 0.44, "asymmetry": 0.98}, "P2": {"Vzz_1e21_V_per_m2": -0.62, "asymmetry": 0.43}, "O1": {"Vzz_1e21_V_per_m2": 8.26, "asymmetry": 0.17, "isotope": "17O", "quadrupole_coupling_size_MHz": 5.11, "highest_NQR_line_MHz": 1.52}, "O2": {"Vzz_1e21_V_per_m2": 8.8, "asymmetry": 0.18, "isotope": "17O", "quadrupole_coupling_size_MHz": 5.45, "highest_NQR_line_MHz": 1.62}, "O3": {"Vzz_1e21_V_per_m2": 8.33, "asymmetry": 0.16, "isotope": "17O", "quadrupole_coupling_size_MHz": 5.16, "highest_NQR_line_MHz": 1.54}, "O4": {"Vzz_1e21_V_per_m2": 11.7, "asymmetry": 0.88, "isotope": "17O", "quadrupole_coupling_size_MHz": 7.23, "highest_NQR_line_MHz": 1.95}, "O5": {"Vzz_1e21_V_per_m2": 11.8, "asymmetry": 0.91, "isotope": "17O", "quadrupole_coupling_size_MHz": 7.32, "highest_NQR_line_MHz": 1.96}, "O6": {"Vzz_1e21_V_per_m2": 8.83, "asymmetry": 0.04, "isotope": "17O", "quadrupole_coupling_size_MHz": 5.47, "highest_NQR_line_MHz": 1.64}, "O7": {"Vzz_1e21_V_per_m2": 8.28, "asymmetry": 0.27, "isotope": "17O", "quadrupole_coupling_size_MHz": 5.13, "highest_NQR_line_MHz": 1.52}, "O8": {"Vzz_1e21_V_per_m2": 8.22, "asymmetry": 0.31, "isotope": "17O", "quadrupole_coupling_size_MHz": 5.09, "highest_NQR_line_MHz": 1.5}, "O9": {"Vzz_1e21_V_per_m2": 12.2, "asymmetry": 0.89, "isotope": "17O", "quadrupole_coupling_size_MHz": 7.57, "highest_NQR_line_MHz": 2.04}, "O10": {"Vzz_1e21_V_per_m2": 8.33, "asymmetry": 0.25, "isotope": "17O", "quadrupole_coupling_size_MHz": 5.16, "highest_NQR_line_MHz": 1.53}, "O11": {"Vzz_1e21_V_per_m2": 12.1, "asymmetry": 0.65, "isotope": "17O", "quadrupole_coupling_size_MHz": 7.49, "highest_NQR_line_MHz": 2.1}, "O12": {"Vzz_1e21_V_per_m2": 12.1, "asymmetry": 0.69, "isotope": "17O", "quadrupole_coupling_size_MHz": 7.46, "highest_NQR_line_MHz": 2.08}, "O13": {"Vzz_1e21_V_per_m2": 8.35, "asymmetry": 0.16, "isotope": "17O", "quadrupole_coupling_size_MHz": 5.17, "highest_NQR_line_MHz": 1.54}, "O14": {"Vzz_1e21_V_per_m2": 12.0, "asymmetry": 0.94, "isotope": "17O", "quadrupole_coupling_size_MHz": 7.43, "highest_NQR_line_MHz": 1.98}}}, "structure": {"cell": {"a": 5.031, "b": 6.685, "c": 8.699, "alpha": 88.9, "beta": 86.42, "gamma": 89.24}, "sites": [["Na", "1a", 0, 0, 0], ["Na", "1a", 0.0018, 0.5094, 0.0073], ["Na", "1a", 0.5364, 0.507, 0.5041], ["Li", "1a", 0.0414, 0.2326, 0.3575], ["Li", "1a", 0.4696, 0.7683, 0.1497], ["Li", "1a", 0.5325, 0.0321, 0.5209], ["Mn", "1a", 0.0524, 0.7711, 0.6082], ["Mn", "1a", 0.4935, 0.2546, 0.8937], ["C", "1a", 0.5546, 0.2438, 0.2111], ["C", "1a", 0.947, 0.7712, 0.3047], ["P", "1a", 0.5496, 0.7584, 0.8455], ["P", "1a", 0.9981, 0.2593, 0.6576], ["O", "1a", 0.0577, 0.4516, 0.5619], ["O", "1a", 0.1001, 0.2648, 0.8202], ["O", "1a", 0.1287, 0.0886, 0.5606], ["O", "1a", 0.1993, 0.7625, 0.3187], ["O", "1a", 0.3047, 0.2476, 0.1891], ["O", "1a", 0.4416, 0.7651, 0.6843], ["O", "1a", 0.4505, 0.9365, 0.9458], ["O", "1a", 0.4613, 0.5708, 0.9406], ["O", "1a", 0.6425, 0.2355, 0.347], ["O", "1a", 0.6921, 0.2278, 0.6748], ["O", "1a", 0.7247, 0.2493, 0.0934], ["O", "1a", 0.7875, 0.7958, 0.426], ["O", "1a", 0.8571, 0.762, 0.8263], ["O", "1a", 0.8482, 0.7549, 0.1731]], "relaxed_in": "r²SCAN+U (U = 1.7 eV on Mn)", "starting_structure": "a calculated one from the Materials Project"}, "ground_state": {"method": "r²SCAN+U", "program": "dft", "energy_above_hull_meV_per_atom": 30, "magnetic_order": "antiferromagnetic"}, "notes_on_the_results": {"notes": ["Where the asymmetry is near 1, Vzz's sign and axis say little."]}, "run_times": {"this_property": ["r²SCAN+U single point with electric field gradients (52 atoms, 72 k-points, spin-polarised): 4.7 min on 16 vCPUs (Intel Xeon)."]}}